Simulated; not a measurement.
{"title": "HCl breaking the Si–O back bond of (*O)₂(*SiH)SiH, on Si(100)-(2×1), with one H on each dimer atom", "sort": "cleavage of a back bond", "process": "chemical etching, by neutral molecules or atoms in a vacuum, with no ions, light or solvent", "equation": "(*O)₂(*SiH)SiH + HCl(g) → (*O)(*SiH)SiHCl + *OH", "notation": "A star marks an atom that is bound to the rest of the solid, a dot a dangling bond, and (g) one molecule or atom in the gas.", "surface": "Si(100)-(2×1), with one H on each dimer atom. An O atom was put into each of two of the reacting atom's bonds to the solid.", "molecules": ["HCl, hydrogen chloride"], "series": [{"series": "A molecule breaks one of a surface atom's bonds (the proton's relay: none; the surface: Si(100)-(2×1), with one H on each dimer atom; the site: 1; the bond: to *O (a back bond); the atom's end groups: H; the atom's bonds to the solid: 3; the O atoms in its back bonds: 2)", "what_changes": "the etchant", "here": "HCl"}, {"series": "A molecule breaks one of a surface atom's bonds (the etchant: HCl; the proton's relay: none; the surface: Si(100)-(2×1), with one H on each dimer atom; the site: 1; the atom's end groups: H; the atom's bonds to the solid: 3; the O atoms in its back bonds: 2; the kind of bond: one to the solid)", "what_changes": "the bond", "here": "to *O (a back bond)"}, {"series": "A molecule breaks one of a surface atom's bonds (the etchant: HCl; the proton's relay: none; the surface: Si(100)-(2×1), with one H on each dimer atom; the site: 1; the bond: to *O (a back bond); the atom's end groups: H; the atom's bonds to the solid: 3)", "what_changes": "the O atoms in its back bonds", "here": "2"}], "method": {"slab": "The slab was cut from the bulk crystal, with 7 atomic layers and an H-capped back. The lowest 2 layers and their H are held. For this record DFT relaxed all but the 32 held atoms of the slab's 82 (Si₅₆H₂₄O₂), in a periodic cell of 10.87 by 10.87 Å at 90° (1.18 nm²) that is 25 Å high. The cell's sides and the held atoms' places were set beforehand, with our DFT code, another plane-wave PAW code.", "dft": "Plane-wave PAW DFT in VASP 6.6.1, with a cutoff of 500 eV, a 2×2 mesh of k-points shifted from Γ by 0.5 and 0.5 of a step, Gaussian smearing of 0.01 eV and a dipole correction. Each gas is one molecule in a box, at the same cutoff. The PAW datasets are VASP's Cl_h, H_GW, O_GW_new and Si, whose projectors are applied in real space on slabs. Structures were converged on r²SCAN+rVV10's own forces, to 0.03 eV/Å unless a doubt says otherwise, by our optimiser, in which a learned potential only chooses the next point. Each energy is then a single point from a fresh start, with its total moment held at a whole number. Where a closed shell on a slab had orbitals that polarise easily, or a narrow gap, a start with opposed moments was tried too, and a triplet if that won, if the gap was narrow or, in r²SCAN+rVV10, if one atom had filled and empty levels close together. A molecule with a small gap was tried at other total moments. Other methods began from r²SCAN+rVV10's moments, and on a slab kept an open shell's total. The lowest state is given, and that search can miss a lower one. The values in HSE06-D3(BJ), rev-vdW-DF2 and RPBE are such single points on r²SCAN+rVV10's structures, and not those methods' own minima or saddles. RPBE has no dispersion term, so can put a state that dispersion binds, as it does a large adsorbed molecule, far too high. Short launches in RPBE start each run, seed its spins, and print the charges of r²SCAN+rVV10's orbitals, which they then hold still. Their energies and forces, of which VASP can warn, aren't used. HSE06's exact exchange is on VASP's coarser grid (PRECFOCK = Fast), which by an estimate puts about 1% of such cases off by 0.02 to 0.05 eV, or over 10% of a small value.", "search": "Paths were searched with the potential PET-MAD (PET-MAD-S 1.6, learned from r²SCAN without spin), with D3(BJ) added. From 2 choices of reacting atoms it relaxed 98 poses with the bonds half made, tried to climb from 4 of them to saddles, and drove the bonds from 10 other starts, and found 13 paths, repeats included. 3 of the lowest paths were then tried in DFT. The record gives one that runs downhill from the gas if there is one, and otherwise the lowest, preferring those without side reactions. Each saddle has a negative curvature in DFT, and was followed down on both sides. A lower path, or another reaction altogether, may exist. Any barrier between the gas and the path's start wasn't searched for in DFT. Beside those counts, a second search from 27 new starts, with another learned potential, offered DFT one further path. The lowest product was also sought by a second search, from new starts.", "clusters": "A value “on a cluster” is the slab's in HSE06-D3(BJ), plus the named method's less HSE06-D3(BJ)'s on H9ClO2Si3, which is cut from each structure around the reacting atoms, with H on its 6 cut bonds. A gas is its own cluster. Those runs are PySCF's, all-electron and scalar-relativistic (X2C), with density fitting and no counterpoise correction. The functionals are in x2c-TZVPPall with added diffuse functions, and the VV10 and rVV10 terms are evaluated on densities that were converged without them. CCSD(T) is on restricted Hartree–Fock orbitals in x2c-TZVPPall, with a frozen core, and without the empty natural orbitals that MP2 and HSE06 hardly fill. MP2 adds those orbitals and the step to x2c-QZVPPall with diffuse functions, without extrapolating. Whatever the cluster leaves out, such as most of a molecule's binding by dispersion, stays the hybrid's. As a test of the cut, the change from r²SCAN+rVV10 to HSE06-D3(BJ) in the barrier differs by 0.02 eV between cluster and slab, or 4% of that value. In six steps of deposition, ωB97M-V's values on a cluster lay a mean 0.07 eV (6%) from its values on the whole slab in our DFT code, mostly binding more, and 0.19 eV (25%) for one adsorption.", "zero_point_terms": "They are harmonic, from the vibrations of 9 atoms at and around the reacting bonds, with all the others held. DFT's are from central differences of 0.03 Å, which soften the turning of an X–H, so that a free H₂'s or HF's reads up to about 200i cm⁻¹. "}, "known_errors": ["Where 17 saddles from the same search were set against experiments, mostly for small molecules on silicon and metals, r²SCAN+rVV10's energy from the gas was off by 0.38 eV on average (70% of their mean size), and too low in 16. Against seven measured activation energies of eliminations from silanes, halodisilanes and germanes in the gas, r²SCAN+rVV10 with zero-point terms was off by 0.18 eV on average (8%), and missed our mark on the changes between like reactions (0.28 eV off, or about 100% of their mean size). On those molecules ωB97M-V (7%) and CCSD(T) (5%) met our marks. The highest step of one atom's removal didn't predict the measured activation energies of eight whole etches of Si and SiO₂, and missed our mark. Three of those, all by halogens or their atoms, had a stage for which no path to a stable product was found, and the other five were off by 0.8 eV on average (about 80%). These checks, and any counts of repeated searches, are from calculations in our DFT code, another code. The quickest 26 of 28 steps that were searched afresh in both codes had the same sort of outcome, though in one a search found only a part of the path. Their r²SCAN+rVV10 barriers and other energies differed by a mean 0.018 eV (under 2%), and by at most 0.05 eV but for two reaction energies (0.13 and 0.28 eV), whose searches probably found different products. The other 2 weren't compared.", "In a random 44 steps with a whole barrier, a harder search from another seed moved that by a mean 0.04 eV (3%), and lowered no highest saddle by over 0.05 eV, but in two it found only a barrier 0.3 or 0.5 eV (5 or 48%) higher. Of eight with a partial or stray path, it lowered one by 1.05 eV (75% of those barriers' mean). Of 11 with no barrier, it gave a saddle in one. ", "Energies are electronic ones, extrapolated to no smearing, with no zero-point, thermal or entropy terms and no spin–orbit coupling. They hold for this slab and coverage, and the slab's size wasn't varied for this case."], "doubts": ["This is the flat monohydride, whereas a wafer that was last cleaned in HF is rougher and richer in H."], "reacting_bonds": {"mechanism_searched": "The reacting Si atom gains Cl, and the O atom from which it parts gains H.", "site_and_mechanism": "directly", "bonds_to_form": ["Si49–Cl83", "O81–H84"], "bonds_to_break": ["Cl83–H84", "Si49–O81"]}, "outcome": "Two saddles were found on the path.", "values": [{"quantity": "barrier", "definition": "The energy of saddle 1 less that of the adsorbed complex. It's the path's largest rise from a minimum to a later saddle. The path itself starts 0.12 eV above the latter, and no barrier between those two was calculated. Each method takes its own largest such value, among the sound states that it calculated, so in rev-vdW-DF2 it's from the adsorbed complex to saddle 2.", "eV": {"r²SCAN+rVV10": 0.6, "CCSD(T) on a cluster": 0.8, "HSE06-D3(BJ)": 0.66, "rev-vdW-DF2": 0.57, "RPBE": 0.74, "ωB97M-V on a cluster": 0.69}, "agreement": "The slab's 3 methods with dispersion span 0.09 eV, or 15% of r²SCAN+rVV10's value.", "zero_point_term_to_add_eV": {"r²SCAN+rVV10": 0.01}}, {"quantity": "saddle's energy from the gas", "definition": "The energy of saddle 1 less that of the reactants apart. It's negative where the saddle lies below the gas's level. Each method takes its own largest such value, among the sound states that it calculated, so in rev-vdW-DF2 it's from the reactants apart to saddle 2.", "eV": {"r²SCAN+rVV10": 0.32, "CCSD(T) on a cluster": 0.53, "HSE06-D3(BJ)": 0.34, "rev-vdW-DF2": 0.27, "RPBE": 0.81, "ωB97M-V on a cluster": 0.41}, "agreement": "The slab's 3 methods with dispersion agree on the sign, and span 0.07 eV, or 22% of r²SCAN+rVV10's value. RPBE, without dispersion, has the same sign as r²SCAN+rVV10.", "zero_point_term_to_add_eV": {"r²SCAN+rVV10": 0.06}}, {"quantity": "reverse barrier", "definition": "The energy of saddle 1 less that of the path's end. It's the largest such rise on the way back from the path's end. Each method takes its own largest such value, among the sound states that it calculated, so in rev-vdW-DF2 it's from the path's end to saddle 2.", "eV": {"r²SCAN+rVV10": 0.5, "CCSD(T) on a cluster": 0.53, "HSE06-D3(BJ)": 0.48, "rev-vdW-DF2": 0.5, "RPBE": 0.62, "ωB97M-V on a cluster": 0.5}, "agreement": "The slab's 3 methods with dispersion span 0.02 eV, or 4% of r²SCAN+rVV10's value.", "zero_point_term_to_add_eV": {"r²SCAN+rVV10": -0.06}}, {"quantity": "largest rise", "definition": "Each method's own largest rise from one state to a later one, between the reactants and the products, among the states that it calculated. In r²SCAN+rVV10 it's from the adsorbed complex to saddle 1.", "eV": {"r²SCAN+rVV10": 0.6, "CCSD(T) on a cluster": 0.8, "HSE06-D3(BJ)": 0.66, "rev-vdW-DF2": 0.57, "RPBE": 0.81, "ωB97M-V on a cluster": 0.69}, "agreement": "The slab's 3 methods with dispersion span 0.09 eV, or 15% of r²SCAN+rVV10's value.", "zero_point_term_to_add_eV": {"r²SCAN+rVV10": 0.01}}, {"quantity": "adsorption energy", "definition": "The energy of the adsorbed complex less that of the reactants apart. It's negative where the gas binds, before it reacts. Only places near the reacting sites were searched.", "eV": {"r²SCAN+rVV10": -0.28, "CCSD(T) on a cluster": -0.27, "HSE06-D3(BJ)": -0.31, "rev-vdW-DF2": -0.29, "RPBE": 0.07, "ωB97M-V on a cluster": -0.28}, "agreement": "The slab's 3 methods with dispersion agree on the sign, and span 0.03 eV, or 11% of r²SCAN+rVV10's value. RPBE, without dispersion, has the opposite sign to r²SCAN+rVV10.", "zero_point_term_to_add_eV": {"r²SCAN+rVV10": 0.05}}, {"quantity": "reaction energy", "definition": "The energy of the path's end less that of the reactants apart. It's negative where the step releases energy. The product is the minimum in which this path ends, and may not be the lowest.", "eV": {"r²SCAN+rVV10": -0.18, "CCSD(T) on a cluster": 0.0, "HSE06-D3(BJ)": -0.14, "rev-vdW-DF2": -0.23, "RPBE": 0.19, "ωB97M-V on a cluster": -0.09}, "agreement": "The slab's 3 methods with dispersion agree on the sign, and span 0.09 eV, or 50% of r²SCAN+rVV10's value. RPBE, without dispersion, has the opposite sign to r²SCAN+rVV10.", "zero_point_term_to_add_eV": {"r²SCAN+rVV10": 0.12}}], "rate_constants": {"about": "log₁₀ of rates in s⁻¹ over one saddle at one site, by harmonic transition-state theory. Each takes its method's energies, and r²SCAN+rVV10's quantum vibrations of the atoms that the zero-point terms cover, with those under 50 cm⁻¹ raised to that. The spread is that of the methods with dispersion. It isn't the whole error, since tunnelling, other paths, anharmonic motion and the other atoms' entropy are left out. None is given where a barrier is too low for the theory, or from a molecule that the method binds by under 3kT. They haven't been checked against measurements, and aren't rates of growth or etching.", "tables": [{"of": "From the gas over saddle 1. It's for a free site and an ideal gas at 1 Torr, and holds while adsorbed molecules mostly desorb again. None is given where they would mostly fill the site.", "rates": [{"celsius": 25, "log10_per_second": {"r²SCAN+rVV10": -3.8, "CCSD(T) on a cluster": -7.4, "HSE06-D3(BJ)": -4.2, "rev-vdW-DF2": -2.6, "RPBE": -12.1, "ωB97M-V on a cluster": -5.4}, "spread_in_decades": 4.8}, {"celsius": 250, "log10_per_second": {"r²SCAN+rVV10": -1.2, "CCSD(T) on a cluster": -3.3, "HSE06-D3(BJ)": -1.4, "rev-vdW-DF2": -0.5, "RPBE": -5.9, "ωB97M-V on a cluster": -2.1}, "spread_in_decades": 2.8}, {"celsius": 600, "log10_per_second": {"r²SCAN+rVV10": 0.3, "CCSD(T) on a cluster": -1.0, "HSE06-D3(BJ)": 0.1, "rev-vdW-DF2": 0.7, "RPBE": -2.6, "ωB97M-V on a cluster": -0.3}, "spread_in_decades": 1.7}]}, {"of": "From the adsorbed complex over saddle 1. The molecule can desorb instead, so this doesn't rank gases by how readily they react.", "rates": [{"celsius": 25, "log10_per_second": {"r²SCAN+rVV10": 1.5, "CCSD(T) on a cluster": -2.0, "HSE06-D3(BJ)": 0.5, "rev-vdW-DF2": 2.5, "RPBE": null, "ωB97M-V on a cluster": 0.0}, "spread_in_decades": 4.5}, {"celsius": 250, "log10_per_second": {"r²SCAN+rVV10": 5.8, "CCSD(T) on a cluster": 3.8, "HSE06-D3(BJ)": 5.3, "rev-vdW-DF2": 6.4, "RPBE": null, "ωB97M-V on a cluster": 5.0}, "spread_in_decades": 2.6}, {"celsius": 600, "log10_per_second": {"r²SCAN+rVV10": 8.1, "CCSD(T) on a cluster": 6.9, "HSE06-D3(BJ)": 7.8, "rev-vdW-DF2": 8.4, "RPBE": null, "ωB97M-V on a cluster": 7.6}, "spread_in_decades": 1.5}]}, {"of": "Backwards from the path's end over saddle 1.", "rates": [{"celsius": 25, "log10_per_second": {"r²SCAN+rVV10": 4.8, "CCSD(T) on a cluster": 4.3, "HSE06-D3(BJ)": 5.1, "rev-vdW-DF2": 5.1, "RPBE": 2.8, "ωB97M-V on a cluster": 4.7}, "spread_in_decades": 0.8}, {"celsius": 250, "log10_per_second": {"r²SCAN+rVV10": 7.9, "CCSD(T) on a cluster": 7.7, "HSE06-D3(BJ)": 8.1, "rev-vdW-DF2": 8.1, "RPBE": 6.8, "ωB97M-V on a cluster": 7.9}, "spread_in_decades": 0.4}, {"celsius": 600, "log10_per_second": {"r²SCAN+rVV10": 9.6, "CCSD(T) on a cluster": 9.4, "HSE06-D3(BJ)": 9.7, "rev-vdW-DF2": 9.7, "RPBE": 8.9, "ωB97M-V on a cluster": 9.6}, "spread_in_decades": 0.3}]}]}, "notes": ["Where two minima follow each other on the path, the saddle between them wasn't located. They can differ in conformation or in bonding.", "A separate search over sites and conformers found no product of this equation alone that lies more than 0.05 eV below this path's."], "states": {"about": "All of these are r²SCAN+rVV10's, unless a key names another method. An atom's number is its place in the cell, and a bonded neighbour is any atom within about 1.3 times the sum of the covalent radii, which at a saddle can be a mere contact. Energies count from the surface before the step, with any arriving gas far away. An imaginary wavenumber is from DFT's curvature along a direction that the optimiser's model gave, so its size is roughly a lower limit. Stiff vibrations are the harmonic ones above 1300 cm⁻¹, of the atoms around the reacting bonds alone. A slab's gap and edges are those of the whole thin slab at its k-points, surface states and underside included, so they aren't the material's own. Those points omit Γ, so they can overstate even the slab's gap, and serve only to compare states. Where a molecule has no bound empty level, its LUMO is a state of its box. The dipole is the whole cell's, and is positive where its positive end is on top. Bader's charges are left out where their basins were doubtful, and on a slab with covalent bonds between like atoms, where their signs can mislead. Hirshfeld's are on another scale, and are usually several times smaller. ", "in_order": [{"state": "the surface before the step", "is": "a minimum", "lengths_Å": {"Si49–O81": 1.62}, "stiff_vibrations_per_cm": [2148, 2225], "bonded_neighbours_Å": {"Si49": "H73 1.48, O81 1.62, O82 1.62, Si52 2.40", "O81": "Si49 1.62, Si48 1.65"}, "hirshfeld_charges_e": {"Si49": 0.38, "O81": -0.3}, "gap_eV": {"r²SCAN+rVV10": 1.78, "HSE06-D3(BJ)": 2.23}, "band_edges_from_the_vacuum_eV": {"r²SCAN+rVV10": {"highest_filled": -5.26, "lowest_empty": -3.48}, "HSE06-D3(BJ)": {"highest_filled": -5.53, "lowest_empty": -3.29}}, "dipole_e_Å": 0.0, "angles_deg": {"Si49–O81–Si48": 139}}, {"state": "the arriving gas", "is": "a molecule of HCl", "lengths_Å": {"Cl83–H84": 1.28}, "stiff_vibrations_per_cm": [2979], "bonded_neighbours_Å": {"Cl83": "H84 1.28", "H84": "Cl83 1.28"}, "hirshfeld_charges_e": {"Cl83": -0.11, "H84": 0.11}, "homo_lumo_gap_eV": {"r²SCAN+rVV10": 7.79, "HSE06-D3(BJ)": 8.3}}, {"state": "the adsorbed complex", "is": "a minimum off the path, the lowest that was found with the gas whole, which may lie at another site", "energy_eV": -0.28, "lengths_Å": {"Cl83–H84": 1.3, "H84–O81": 1.84, "H84–Si49": 2.82}, "stiff_vibrations_per_cm": [2153, 2231, 2634], "bonded_neighbours_Å": {"Si49": "H73 1.48, O82 1.62, O81 1.64, Si52 2.39", "O81": "Si49 1.64, Si48 1.68", "Cl83": "H84 1.30", "H84": "Cl83 1.30"}, "hirshfeld_charges_e": {"Si49": 0.38, "O81": -0.28, "Cl83": -0.1, "H84": 0.07}, "gap_eV": {"r²SCAN+rVV10": 1.78, "HSE06-D3(BJ)": 2.24}, "dipole_e_Å": -0.19}, {"state": "the path's start", "is": "a minimum", "energy_eV": -0.16, "lengths_Å": {"Si49–Cl83": 3.63, "O81–H84": 2.32, "Cl83–H84": 1.29, "Si49–O81": 1.64}}, {"state": "saddle 1", "is": "a saddle", "energy_eV": 0.32, "lengths_Å": {"Si49–Cl83": 2.73, "O81–H84": 1.08, "Cl83–H84": 1.74, "Si49–O81": 1.74}, "angles_deg": {"H84–Cl83–Si49": 52, "O81–Si49–Cl83": 69, "Cl83–H84–O81": 142, "Si49–O81–H84": 97}, "stiff_vibrations_per_cm": [2064, 2188, 2257], "bonded_neighbours_Å": {"Si49": "H73 1.47, O82 1.65, O81 1.74, Si52 2.37", "O81": "H84 1.08, Si49 1.74, Si48 1.78", "Cl83": "none", "H84": "O81 1.08"}, "hirshfeld_charges_e": {"Si49": 0.34, "O81": -0.19, "Cl83": -0.23, "H84": 0.09}, "gap_eV": {"r²SCAN+rVV10": 1.83, "HSE06-D3(BJ)": 2.27}, "dipole_e_Å": -0.41}, {"state": "intermediate 1", "is": "a minimum", "energy_eV": 0.23, "lengths_Å": {"Si49–Cl83": 2.3, "O81–H84": 0.98, "Cl83–H84": 2.24, "Si49–O81": 1.81}}, {"state": "intermediate 2", "is": "a minimum", "energy_eV": 0.27, "lengths_Å": {"Si49–Cl83": 2.11, "O81–H84": 0.97, "Cl83–H84": 2.44, "Si49–O81": 2.01}}, {"state": "saddle 2", "is": "a saddle", "energy_eV": 0.29, "lengths_Å": {"Si49–Cl83": 2.08, "O81–H84": 0.97, "Cl83–H84": 2.48, "Si49–O81": 2.28}, "angles_deg": {"H84–Cl83–Si49": 73, "O81–Si49–Cl83": 79, "Cl83–H84–O81": 98, "Si49–O81–H84": 108}, "stiff_vibrations_per_cm": [2088, 2148, 3704], "bonded_neighbours_Å": {"Si49": "H73 1.50, O82 1.65, O81 2.28, Cl83 2.08, Si52 2.37", "O81": "H84 0.97, Si48 1.70, Si49 2.28", "Cl83": "Si49 2.08", "H84": "O81 0.97"}, "hirshfeld_charges_e": {"Si49": 0.3, "O81": -0.24, "Cl83": -0.12, "H84": 0.13}, "gap_eV": {"r²SCAN+rVV10": 1.81, "HSE06-D3(BJ)": 2.26}, "dipole_e_Å": -0.15}, {"state": "the path's end", "is": "a minimum", "energy_eV": -0.18, "lengths_Å": {"Si49–Cl83": 2.08, "O81–H84": 0.97, "Cl83–H84": 2.3, "Si49–O81": 3.49}, "stiff_vibrations_per_cm": [2153, 2202, 3713], "bonded_neighbours_Å": {"Si49": "H73 1.48, O82 1.63, Cl83 2.08, Si52 2.32", "O81": "H84 0.97, Si48 1.66", "Cl83": "Si49 2.08", "H84": "O81 0.97"}, "hirshfeld_charges_e": {"Si49": 0.31, "O81": -0.28, "Cl83": -0.07, "H84": 0.11}, "gap_eV": {"r²SCAN+rVV10": 1.85, "HSE06-D3(BJ)": 2.28}, "dipole_e_Å": 0.02}]}, "structures": {"about": "Positions in Å of the reacting groups and the atoms that hold them, with the vacuum along +z. The minima and saddles are r²SCAN+rVV10's. The slab is periodic in its plane, so two bonded atoms may be printed a cell apart.", "the path's start": "Si48 1.24 3.81 13.87; Si49 3.44 4.72 15.68; Si52 5.08 3.09 15.04; H73 3.55 5.08 17.11; O81 1.93 4.18 15.36; O82 3.42 6.07 14.78; Cl83 2.27 2.58 18.36; H84 1.61 3.10 17.39", "saddle 1": "Si48 1.20 3.81 13.87; Si49 3.53 4.73 15.69; Si52 5.11 3.07 15.08; H73 3.74 5.51 16.92; O81 1.87 4.26 15.45; O82 3.33 5.81 14.46; Cl83 2.81 2.81 17.49; H84 1.82 3.56 16.27", "saddle 2": "Si48 1.24 3.83 13.77; Si49 4.00 4.91 15.97; Si52 5.11 3.02 15.08; H73 5.24 5.55 16.53; O81 1.93 4.31 15.25; O82 3.48 6.04 14.90; Cl83 3.01 4.71 17.79; H84 1.41 4.03 16.02", "the path's end": "Si48 1.11 4.08 13.78; Si49 4.43 4.59 16.13; Si52 5.44 2.81 15.03; H73 5.35 5.30 17.04; O81 1.26 5.34 14.85; O82 3.82 5.63 15.01; Cl83 2.82 4.03 17.33; H84 1.74 5.20 15.67"}, "run_times": ["relaxations with the learned potential PET-MAD and D3(BJ) (82 atoms): 81 s on 8 vCPUs (AMD EPYC).", "search for the lowest product with the learned potential PET-MAD and D3(BJ) (84 atoms): 227 s on 16 vCPUs (AMD EPYC).", "search for the step's paths with the learned potential PET-MAD and D3(BJ) (84 atoms): 621 s on 16 vCPUs (AMD EPYC).", "starts for a second search with the learned potential PET-MAD and D3(BJ) (84 atoms): 292 s on 8 vCPUs (AMD EPYC).", "searches for saddles and their ends with a learned potential, and not DFT (84 atoms): 32 s on one shared H100.", "single points on a second search's paths with the learned potential PET-MAD and D3(BJ) (84 atoms): 43 s on 4 vCPUs (AMD EPYC).", "first guesses at the step's saddles with the learned potential PET-MAD and D3(BJ) (84 atoms): 317 s on 16 vCPUs (AMD EPYC).", "relaxations with a learned potential, and not DFT (84 atoms): 63 s on one shared H100.", "checks of the proposed structures with the learned potential PET-MAD and D3(BJ) (84 atoms): 25 s on 8 vCPUs (AMD EPYC).", "single points of a molecule or a capped cluster in HSE06-D3(BJ), ωB97M-V, r²SCAN+rVV10, in a triple-zeta basis, in PySCF, 6 runs (2 to 15 atoms): 6 to 108 s each on 8 vCPUs (AMD EPYC, Intel Xeon).", "CCSD(T) of a molecule or a capped cluster in a triple-zeta basis, with MP2 in a quadruple-zeta one, in PySCF, 6 runs (2 to 15 atoms): 8 to 223 s each on 8 vCPUs (AMD EPYC, Intel Xeon)."]}